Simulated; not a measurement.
{"material": "Al₀.₆₂₅Ga₀.₃₇₅N/GaN on GaN(10−10)", "family": "junctions of wurtzite nitrides and oxides", "design": {"substrate": "GaN", "face": "10-10", "first": "Al0.625Ga0.375N", "second": "GaN"}, "junction": "Al₀.₆₂₅Ga₀.₃₇₅N/GaN on GaN(10−10)", "substrate": "GaN", "face": "10-10", "method": "VASP. Each layer is strained to the substrate's lattice and relaxed in r²SCAN+rVV10. Its band edges are HSE06's, plus the shift that spin–orbit coupling gives the valence edge in r²SCAN. A superlattice of the two, relaxed in r²SCAN, lines them up. An alloy's conduction edge is the centre of its lowest unfolded valley.", "check_against_measurements": {"summary": "Against ten measured wurtzite junctions, all with GaN or ZnO as one side, changes in the barrier for holes were worse than predicting none. That comes from ScAlN on GaN, which missed a second-hand value (Jin et al., 2020, as quoted by Lonergan et al., 2026) by 0.79 eV. Our DFT code gives the same barrier within 0.01, and the cause is unchecked. Scandium was left out of these rules after that was seen. The other nine missed by 0.07 on average, where their measured barriers average only 0.11 and none is over 0.25, so they miss the bar too. Of four barriers for electrons, two came out at about half the measured value, and one at over twice it. Larger barriers are unchecked, and the gaps weren't scored.", "properties": {"barrier for electrons": {"bar": "missed, with only four measured junctions against the six needed, which were 0.18 eV off on barriers that average 0.33", "least_change_taken_as_resolved": "0.35 eV"}, "barrier for holes": {"bar": "missed, with an error in a change of 0.25 eV, or 0.09 without one junction with scandium, where predicting no change has 0.17 and the bar is half of that", "least_change_taken_as_resolved": "0.35 eV"}}, "failed": {"barrier for holes, counting one junction with scandium, which was then left out of the family": "an error in a change of 0.25 eV, against a bar of 0.09 and 0.17 for predicting no change"}}, "limits": "The atoms are at rest and the interfaces abrupt. Each layer is taken as coherent and uniform, whether or not it could be grown so. This method's gaps are mostly too small, by up to about 0.3 eV in cubic III–V compounds, 0.5 in cubic II–VI ones and 0.9 in ZnO, so it can close a narrow gap that is really open. An alloy's small cell can split its top valence bands without any strain, which lifts its valence edge. The small cell also mixes the valleys, so the conduction edge can lie 0.3 eV above the cell's lowest level, and is then uncertain by about 0.1.", "definition": "A barrier is the step in energy that a carrier meets in passing from the first layer into the second, as the mean of the superlattice's two interfaces. For electrons it is the second layer's conduction edge less the first's, and for holes the first layer's valence edge less the second's.", "barriers_eV": {"HSE06": {"electrons": -0.621, "holes": -0.449}, "HSE06 with spin–orbit coupling": {"electrons": -0.621, "holes": -0.45}}, "alignment_as_calculated": "of type I, with both carriers in the second layer", "first_layer": {"material": "Al0.625Ga0.375N", "cell": "one special quasirandom structure of 32 atoms", "unstrained_a_by_Vegards_law_A": 3.132, "mean_strain_in_plane_percent": 2.11, "strain_along_growth_axis_percent": -1.23, "mean_tensile_stress_in_plane_GPa": 8.3, "mean_bond_lengths_A": {"Al–N": 1.911, "Ga–N": 1.96}, "band_gap_eV": {"HSE06": 4.295, "HSE06 with spin–orbit coupling": 4.294}, "HSE06_valleys_above_conduction_edge_eV": {"Γ": [0.0], "U": [1.42, 1.37, 1.42], "K": [1.83], "M": [2.49, 2.22, 2.49]}, "r2SCAN_splitting_of_top_two_valence_bands_by_strain_and_the_cells_low_symmetry_eV": 0.091, "structure_before_relaxing": {"cell_A": [[10.362, 0.0, 0.0], [0.0, 6.364, 0.0], [0.0, -3.182, 5.357]], "symbols": ["Al", "N", "Al", "N", "Al", "N", "Ga", "N", "Al", "N", "Al", "N", "Al", "N", "Ga", "N", "Al", "N", "Ga", "N", "Ga", "N", "Al", "N", "Al", "N", "Ga", "N", "Ga", "N", "Al", "N"], "positions_A": [[1.295, 0.0, 1.786], [3.238, 0.0, 1.786], [3.886, 1.591, 0.893], [0.648, 1.591, 0.893], [1.295, -1.591, 4.465], [3.238, -1.591, 4.465], [3.886, 0.0, 3.572], [0.648, 0.0, 3.572], [1.295, 3.182, 1.786], [3.238, 3.182, 1.786], [3.886, 4.773, 0.893], [0.648, 4.773, 0.893], [1.295, 1.591, 4.465], [3.238, 1.591, 4.465], [3.886, 3.182, 3.572], [0.648, 3.182, 3.572], [6.476, 0.0, 1.786], [8.419, 0.0, 1.786], [9.067, 1.591, 0.893], [5.829, 1.591, 0.893], [6.476, -1.591, 4.465], [8.419, -1.591, 4.465], [9.067, 0.0, 3.572], [5.829, 0.0, 3.572], [6.476, 3.182, 1.786], [8.419, 3.182, 1.786], [9.067, 4.773, 0.893], [5.829, 4.773, 0.893], [6.476, 1.591, 4.465], [8.419, 1.591, 4.465], [9.067, 3.182, 3.572], [5.829, 3.182, 3.572]]}, "structure_after_relaxing": {"cell_A": [[10.362, 0.0, 0.0], [0.0, 6.364, 0.0], [0.0, -3.182, 5.358]], "symbols": ["Al", "N", "Al", "N", "Al", "N", "Ga", "N", "Al", "N", "Al", "N", "Al", "N", "Ga", "N", "Al", "N", "Ga", "N", "Ga", "N", "Al", "N", "Al", "N", "Ga", "N", "Ga", "N", "Al", "N"], "positions_A": [[1.304, -0.0, 1.783], [3.225, -0.0, 1.732], [3.868, 1.591, 0.899], [0.702, 1.591, 0.913], [1.277, -1.591, 4.458], [3.196, -1.591, 4.49], [3.869, -0.001, 3.578], [0.655, -0.0, 3.577], [1.304, 3.182, 1.783], [3.225, 3.182, 1.732], [3.868, 4.773, 0.899], [0.702, 4.773, 0.913], [1.277, 1.591, 4.458], [3.196, 1.591, 4.49], [3.869, 3.181, 3.578], [0.655, 3.182, 3.577], [6.457, 0.0, 1.777], [8.381, -0.0, 1.81], [9.08, 1.591, 0.908], [5.806, 1.591, 0.943], [6.492, -1.59, 4.465], [8.478, -1.591, 4.413], [9.085, 0.0, 3.567], [5.839, 0.001, 3.552], [6.457, 3.182, 1.777], [8.381, 3.182, 1.81], [9.08, 4.773, 0.908], [5.806, 4.773, 0.943], [6.492, 1.592, 4.465], [8.478, 1.591, 4.413], [9.085, 3.182, 3.567], [5.839, 3.183, 3.552]]}}, "second_layer": {"material": "GaN", "cell": "four atoms", "unstrained_a_by_Vegards_law_A": 3.182, "mean_strain_in_plane_percent": 0.0, "strain_along_growth_axis_percent": -0.0, "mean_tensile_stress_in_plane_GPa": 0.0, "mean_bond_lengths_A": {"Ga–N": 1.947}, "band_gap_eV": {"HSE06": 3.224, "HSE06 with spin–orbit coupling": 3.222}, "HSE06_valleys_above_conduction_edge_eV": {"Γ": [-0.0], "U": [2.18, 2.18, 2.18], "K": [3.11], "M": [3.15, 3.15, 3.15]}, "r2SCAN_splitting_of_top_two_valence_bands_eV": 0.004, "structure_before_relaxing": {"cell_A": [[5.181, 0.0, 0.0], [0.0, 3.182, 0.0], [0.0, -1.591, 2.756]], "symbols": ["Ga", "N", "Ga", "N"], "positions_A": [[1.295, 0.0, 1.837], [3.238, 0.0, 1.837], [3.886, 1.591, 0.919], [0.648, 1.591, 0.919]]}, "structure_after_relaxing": {"cell_A": [[5.181, 0.0, 0.0], [0.0, 3.182, 0.0], [0.0, -1.591, 2.756]], "symbols": ["Ga", "N", "Ga", "N"], "positions_A": [[1.291, 0.0, 1.837], [3.243, 0.0, 1.837], [3.881, 1.591, 0.919], [0.652, 1.591, 0.919]]}}, "superlattice_before_relaxing": {"cell_A": [[10.362, 0.0, 0.0], [0.0, 6.364, 0.0], [0.0, 0.0, 21.738]], "symbols": ["Al", "N", "Al", "N", "Al", "N", "Ga", "N", "Al", "N", "Al", "N", "Al", "N", "Ga", "N", "Al", "N", "Ga", "N", "Ga", "N", "Al", "N", "Al", "N", "Ga", "N", "Ga", "N", "Al", "N", "Al", "N", "Al", "N", "Al", "N", "Ga", "N", "Al", "N", "Al", "N", "Al", "N", "Ga", "N", "Al", "N", "Ga", "N", "Ga", "N", "Al", "N", "Al", "N", "Ga", "N", "Ga", "N", "Al", "N", "Ga", "N", "Ga", "N", "Ga", "N", "Ga", "N", "Ga", "N", "Ga", "N", "Ga", "N", "Ga", "N", "Ga", "N", "Ga", "N", "Ga", "N", "Ga", "N", "Ga", "N", "Ga", "N", "Ga", "N", "Ga", "N", "Ga", "N", "Ga", "N", "Ga", "N", "Ga", "N", "Ga", "N", "Ga", "N", "Ga", "N", "Ga", "N", "Ga", "N", "Ga", "N", "Ga", "N", "Ga", "N", "Ga", "N", "Ga", "N", "Ga", "N", "Ga", "N"], "positions_A": [[1.304, 6.364, 1.783], [3.225, 6.364, 1.732], [3.868, 1.591, 0.899], [0.702, 1.591, 0.913], [1.277, 4.773, 4.458], [3.196, 4.773, 4.49], [3.869, 6.363, 3.578], [0.655, 6.364, 3.577], [1.304, 3.182, 1.783], [3.225, 3.182, 1.732], [3.868, 4.773, 0.899], [0.702, 4.773, 0.913], [1.277, 1.591, 4.458], [3.196, 1.591, 4.49], [3.869, 3.181, 3.578], [0.655, 3.182, 3.577], [6.457, 0.0, 1.777], [8.381, 6.364, 1.81], [9.08, 1.591, 0.908], [5.806, 1.591, 0.943], [6.492, 4.774, 4.465], [8.478, 4.773, 4.413], [9.085, 0.0, 3.567], [5.839, 0.001, 3.552], [6.457, 3.182, 1.777], [8.381, 3.182, 1.81], [9.08, 4.773, 0.908], [5.806, 4.773, 0.943], [6.492, 1.592, 4.465], [8.478, 1.591, 4.413], [9.085, 3.182, 3.567], [5.839, 3.183, 3.552], [1.304, 3.182, 7.141], [3.225, 3.182, 7.09], [3.868, 4.773, 6.257], [0.702, 4.773, 6.271], [1.277, 1.591, 9.816], [3.196, 1.591, 9.848], [3.869, 3.181, 8.936], [0.655, 3.182, 8.935], [1.304, 6.364, 7.141], [3.225, 6.364, 7.09], [3.868, 1.591, 6.257], [0.702, 1.591, 6.271], [1.277, 4.773, 9.816], [3.196, 4.773, 9.848], [3.869, 6.363, 8.936], [0.655, 6.364, 8.935], [6.457, 3.182, 7.134], [8.381, 3.182, 7.168], [9.08, 4.773, 6.266], [5.806, 4.773, 6.301], [6.492, 1.592, 9.822], [8.478, 1.591, 9.771], [9.085, 3.182, 8.925], [5.839, 3.183, 8.91], [6.457, 0.0, 7.134], [8.381, 6.364, 7.168], [9.08, 1.591, 6.266], [5.806, 1.591, 6.301], [6.492, 4.774, 9.822], [8.478, 4.773, 9.771], [9.085, 0.0, 8.925], [5.839, 0.001, 8.91], [1.291, 0.0, 12.553], [3.243, -0.0, 12.553], [3.881, 1.591, 11.634], [0.652, 1.591, 11.634], [1.291, 4.773, 15.309], [3.243, 4.773, 15.309], [3.881, 6.364, 14.39], [0.652, 0.0, 14.39], [1.291, 3.182, 18.064], [3.243, 3.182, 18.064], [3.881, 4.773, 17.146], [0.652, 4.773, 17.146], [1.291, 1.591, 20.82], [3.243, 1.591, 20.82], [3.881, 3.182, 19.901], [0.652, 3.182, 19.901], [1.291, 3.182, 12.553], [3.243, 3.182, 12.553], [3.881, 4.773, 11.634], [0.652, 4.773, 11.634], [1.291, 1.591, 15.309], [3.243, 1.591, 15.309], [3.881, 3.182, 14.39], [0.652, 3.182, 14.39], [1.291, 0.0, 18.064], [3.243, -0.0, 18.064], [3.881, 1.591, 17.146], [0.652, 1.591, 17.146], [1.291, 4.773, 20.82], [3.243, 4.773, 20.82], [3.881, 6.364, 19.901], [0.652, -0.0, 19.901], [6.472, 0.0, 12.553], [8.424, -0.0, 12.553], [9.062, 1.591, 11.634], [5.833, 1.591, 11.634], [6.472, 4.773, 15.309], [8.424, 4.773, 15.309], [9.062, 6.364, 14.39], [5.833, 0.0, 14.39], [6.472, 3.182, 18.064], [8.424, 3.182, 18.064], [9.062, 4.773, 17.146], [5.833, 4.773, 17.146], [6.472, 1.591, 20.82], [8.424, 1.591, 20.82], [9.062, 3.182, 19.901], [5.833, 3.182, 19.901], [6.472, 3.182, 12.553], [8.424, 3.182, 12.553], [9.062, 4.773, 11.634], [5.833, 4.773, 11.634], [6.472, 1.591, 15.309], [8.424, 1.591, 15.309], [9.062, 3.182, 14.39], [5.833, 3.182, 14.39], [6.472, 0.0, 18.064], [8.424, -0.0, 18.064], [9.062, 1.591, 17.146], [5.833, 1.591, 17.146], [6.472, 4.773, 20.82], [8.424, 4.773, 20.82], [9.062, 6.364, 19.901], [5.833, -0.0, 19.901]]}, "superlattice_after_relaxing": {"cell_A": [[10.362, 0.0, 0.0], [0.0, 6.364, 0.0], [0.0, 0.0, 21.738]], "symbols": ["Al", "N", "Al", "N", "Al", "N", "Ga", "N", "Al", "N", "Al", "N", "Al", "N", "Ga", "N", "Al", "N", "Ga", "N", "Ga", "N", "Al", "N", "Al", "N", "Ga", "N", "Ga", "N", "Al", "N", "Al", "N", "Al", "N", "Al", "N", "Ga", "N", "Al", "N", "Al", "N", "Al", "N", "Ga", "N", "Al", "N", "Ga", "N", "Ga", "N", "Al", "N", "Al", "N", "Ga", "N", "Ga", "N", "Al", "N", "Ga", "N", "Ga", "N", "Ga", "N", "Ga", "N", "Ga", "N", "Ga", "N", "Ga", "N", "Ga", "N", "Ga", "N", "Ga", "N", "Ga", "N", "Ga", "N", "Ga", "N", "Ga", "N", "Ga", "N", "Ga", "N", "Ga", "N", "Ga", "N", "Ga", "N", "Ga", "N", "Ga", "N", "Ga", "N", "Ga", "N", "Ga", "N", "Ga", "N", "Ga", "N", "Ga", "N", "Ga", "N", "Ga", "N", "Ga", "N", "Ga", "N", "Ga", "N"], "positions_A": [[1.297, 6.364, 1.796], [3.218, 6.364, 1.718], [3.876, 1.591, 0.891], [0.681, 1.591, 0.952], [1.267, 4.773, 4.463], [3.186, 4.773, 4.483], [3.859, 6.364, 3.57], [0.648, 6.364, 3.586], [1.297, 3.182, 1.796], [3.218, 3.182, 1.718], [3.876, 4.773, 0.891], [0.681, 4.773, 0.952], [1.267, 1.591, 4.463], [3.186, 1.591, 4.483], [3.859, 3.182, 3.57], [0.648, 3.182, 3.586], [6.452, -0.0, 1.771], [8.372, 6.364, 1.815], [9.063, 1.591, 0.912], [5.802, 1.591, 0.938], [6.482, 4.773, 4.46], [8.469, 4.773, 4.414], [9.076, 0.0, 3.569], [5.829, -0.0, 3.546], [6.452, 3.182, 1.771], [8.372, 3.182, 1.815], [9.063, 4.773, 0.912], [5.802, 4.773, 0.938], [6.482, 1.591, 4.46], [8.469, 1.591, 4.414], [9.076, 3.182, 3.569], [5.829, 3.182, 3.546], [1.295, 3.182, 7.138], [3.216, 3.182, 7.082], [3.858, 4.773, 6.249], [0.692, 4.773, 6.272], [1.258, 1.591, 9.803], [3.17, 1.591, 9.821], [3.863, 3.182, 8.925], [0.643, 3.182, 8.928], [1.295, 6.364, 7.138], [3.216, 6.364, 7.082], [3.858, 1.591, 6.249], [0.692, 1.591, 6.272], [1.258, 4.773, 9.803], [3.17, 4.773, 9.821], [3.863, 6.364, 8.925], [0.643, 6.364, 8.928], [6.446, 3.182, 7.132], [8.369, 3.182, 7.169], [9.07, 4.773, 6.268], [5.795, 4.773, 6.297], [6.496, 1.591, 9.816], [8.476, 1.591, 9.776], [9.075, 3.182, 8.926], [5.831, 3.182, 8.908], [6.446, 0.0, 7.132], [8.369, 6.364, 7.169], [9.07, 1.591, 6.268], [5.795, 1.591, 6.297], [6.496, 4.773, 9.816], [8.476, 4.773, 9.776], [9.075, 0.0, 8.926], [5.831, -0.0, 8.908], [1.299, -0.0, 12.538], [3.252, -0.0, 12.564], [3.877, 1.591, 11.638], [0.673, 1.591, 11.598], [1.299, 4.773, 15.304], [3.251, 4.773, 15.315], [3.889, 6.364, 14.397], [0.66, -0.0, 14.38], [1.299, 3.182, 18.068], [3.251, 3.182, 18.071], [3.889, 4.773, 17.152], [0.661, 4.773, 17.145], [1.309, 1.591, 20.835], [3.27, 1.591, 20.845], [3.887, 3.182, 19.909], [0.666, 3.182, 19.91], [1.299, 3.182, 12.538], [3.252, 3.182, 12.564], [3.877, 4.773, 11.638], [0.673, 4.773, 11.598], [1.299, 1.591, 15.304], [3.251, 1.591, 15.315], [3.889, 3.182, 14.397], [0.66, 3.182, 14.38], [1.299, -0.0, 18.068], [3.251, 0.0, 18.071], [3.889, 1.591, 17.152], [0.661, 1.591, 17.145], [1.309, 4.773, 20.835], [3.27, 4.773, 20.845], [3.887, 6.364, 19.909], [0.666, -0.0, 19.91], [6.477, -0.0, 12.56], [8.433, 0.0, 12.549], [9.081, 1.591, 11.633], [5.839, 1.591, 11.642], [6.48, 4.773, 15.314], [8.433, 4.773, 15.307], [9.071, 6.364, 14.388], [5.843, -0.0, 14.396], [6.481, 3.182, 18.068], [8.434, 3.182, 18.064], [9.071, 4.773, 17.144], [5.842, 4.773, 17.151], [6.469, 1.591, 20.827], [8.428, 1.591, 20.816], [9.072, 3.182, 19.9], [5.842, 3.182, 19.904], [6.477, 3.182, 12.56], [8.433, 3.182, 12.549], [9.081, 4.773, 11.633], [5.839, 4.773, 11.642], [6.48, 1.591, 15.314], [8.432, 1.591, 15.307], [9.071, 3.182, 14.388], [5.843, 3.182, 14.396], [6.481, -0.0, 18.068], [8.434, -0.0, 18.064], [9.071, 1.591, 17.144], [5.842, 1.591, 17.151], [6.469, 4.773, 20.827], [8.428, 4.773, 20.816], [9.072, 6.364, 19.9], [5.842, -0.0, 19.904]]}, "run_times": ["r²SCAN+rVV10 relaxation of a strained layer in VASP, 2 runs (4 to 32 atoms): 87 to 1,040 s each on 16 vCPUs (Intel Xeon).", "r²SCAN and HSE06 levels of a strained layer in VASP, 2 runs (4 to 32 atoms): 257 to 1,755 s each on 16 vCPUs (AMD EPYC, Intel Xeon).", "r²SCAN levels of a strained layer, without and with spin–orbit coupling, in VASP, 2 runs (4 to 32 atoms): 47 to 575 s each on 16 vCPUs (AMD EPYC, Intel Xeon).", "r²SCAN relaxation of the superlattice in VASP (128 atoms): 1,091 s on 60 vCPUs (Intel Xeon)."]}